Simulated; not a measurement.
{"formula": "KTlTe5", "space_group": "Cm", "property": "relaxed structure and formation energy", "method": {"name": "r²SCAN+rVV10", "program": "our DFT code"}, "notes": ["A learned potential took the relaxation's first steps, and DFT finished it. No distortion of lower symmetry was looked for, except any that an order of spins or orbitals brings, so the crystal may be unstable against one.", "The values with spin–orbit coupling rest on a further run, with no atom moved. All the others leave it out. In our tests on six compounds, our DFT code and VASP differed by 0.01 eV per atom on average in the coupling's effect on the formation energy.", "The hull is built from a list of measured and predicted phases of these elements, in the same method. Most of those were relaxed by a learned potential and then loosely by DFT, which in a few left the potential's cell as it was.", "Without spin–orbit coupling, which lowers free atoms of Tl, Pb, Bi and Po, the cohesive energy is too high.", "A label such as Te1 counts that element's sites, in the structure's order.", "The formation energy is relative to bcc K, hcp Tl and trigonal Te.", "Our list of phases has no other structure of this formula, so none was compared."], "caution": "Some of these results are doubtful; see the notes after them.", "structure": {"cell": {"a": 11.158, "b": 8.833, "c": 5.655, "beta": 115.95}, "sites": [["K", "2a", 0, 0, 0], ["Tl", "2a", 0.3788, 0, 0.7079], ["Te", "2a", 0.6837, 0, 0.3367], ["Te", "4b", 0.0825, 0.2528, 0.5793], ["Te", "4b", 0.278, 0.2474, 0.1028]], "relaxed_in": "r²SCAN+rVV10", "before_relaxation": {"source": "a guess, made by putting other elements into another crystal's structure, and relaxing or resizing it with learned potentials", "space_group": "Cm", "cell": {"a": 11.311, "b": 8.999, "c": 5.627, "beta": 115.78}, "sites": [["K", "2a", 0, 0, 0], ["Tl", "2a", 0.369, 0, 0.7057], ["Te", "2a", 0.6789, 0, 0.3376], ["Te", "4b", 0.0738, 0.2589, 0.5753], ["Te", "4b", 0.273, 0.2516, 0.0976]]}}, "values": {"formation_energy_eV_per_atom": -0.384, "energy_above_hull_meV_per_atom": 6, "cohesive_energy_eV_per_atom": 2.64, "band_gap_eV": 0.0, "states_at_fermi_level_per_eV_per_atom": 0.016, "unenhanced_sommerfeld_coefficient_mJ_per_K2_per_mol_of_atoms": 0.04, "density_g_per_cm3": 5.84, "volume_Å3_per_atom": 35.79, "magnetic_order": "none", "formation_energy_with_spin_orbit_eV_per_atom": -0.361, "band_gap_with_spin_orbit_eV": 0.0, "states_at_fermi_level_with_spin_orbit_per_eV_per_atom": 0.017, "dimensions_of_bonding": 3, "is_polar": true, "nearest_neighbours_Å": {"Te–Te": 2.81, "Tl–Te": 3.45, "K–Te": 3.57}, "neighbours": {"K": "9 Te at 3.57 to 3.87 Å", "Tl": "9 Te at 3.45 to 3.79 Å", "Te1": "4 Te (2 at 3.01 and 2 at 3.05 Å), 1 Tl at 3.69 Å and 1 K at 3.87 Å", "Te2": "3 Te (1 at 2.81, 1 at 3.05 and 1 at 3.29 Å), 2 Tl at 3.45 and 3.79 Å and 2 K at 3.66 and 3.73 Å", "Te3": "3 Te (1 at 2.81, 1 at 3.01 and 1 at 3.29 Å), 2 K at 3.57 and 3.63 Å and 2 Tl at 3.64 and 3.79 Å"}, "lowest_mixture_of_other_formulas": [{"formula": "K2Te5", "space_group": "C2/m", "share_of_atoms": 0.5, "formation_energy_eV_per_atom": -0.619, "structure_is_by_analogy": true}, {"formula": "Tl2Te3", "space_group": "C2/c", "share_of_atoms": 0.357, "formation_energy_eV_per_atom": -0.224, "structure_is_from": "the Materials Project"}, {"formula": "Te", "share_of_atoms": 0.143}], "energy_above_that_mixture_meV_per_atom": 6}, "notes_on_the_results": {"notes": ["The states at the Fermi level are averaged over about 0.1 eV. The mesh of k-points doesn't resolve so few, so they and the Sommerfeld coefficient are only rough.", "Through its 9 Te, Tl shares edges with 2 Tl, and corners with 4 Tl. That count leaves out K.", "The relaxed crystal is itself among the listed phases, one built by analogy with a form of RbTlTe₅.", "No moments survive from a start with parallel spins.", "Any gap is under 0.05 eV, as the valence and conduction bands touch or nearly do.", "With spin–orbit coupling any gap is at most 0.03 eV.", "Its bands, in r²SCAN+rVV10, touch or overlap only slightly, and that functional can close a real gap."], "on_the_method": {"known_error": "On compounds with a large volume per atom in our tests, it missed measured formation enthalpies by 0.06 eV per atom and volumes by 1.7% on average. Its competing phases and elements may have used any of our builds. Put on one zero, their energies agreed within 0.13 meV per atom in nine of ten, but about one magnetic run in fifty ended in another state."}}, "run_times": {"relaxation_and_ground_state": ["The learned potential PET-MAD, first guess at the structure, which DFT may not use (7 atoms): 12 s on 4 vCPUs (AMD EPYC).", "Our DFT code, r²SCAN+rVV10 single point, 3 runs (7 atoms): from 17 s (48 k-points, light settings) to 19 s (48 k-points, spin-polarised, light settings) on 4 vCPUs (Intel Xeon), summing to 54 s.", "Our DFT code, r²SCAN+rVV10 relaxation, 2 runs (7 atoms): 13 s (75 k-points, 9 steps) and 20 s (175 k-points, 10 steps) on 16 vCPUs (AMD EPYC).", "Our DFT code, r²SCAN+rVV10 single point with band energies (7 atoms, 96 k-points, bands at 174 k-points): 11 s on 16 vCPUs (AMD EPYC).", "Our DFT code, r²SCAN+rVV10 single point with band energies, 3 runs (7 atoms, 96 k-points): from 27 s (bands at 17 k-points) to 37 s (bands at 34 k-points) on 4 vCPUs (Intel Xeon), summing to 92 s.", "Our DFT code, r²SCAN+rVV10 single point with density of states (7 atoms, 75 k-points, 600-point k-mesh for the density of states): 22 s on 16 vCPUs (Intel Xeon).", "Our DFT code, r²SCAN+rVV10+SOC single point with density of states (7 atoms, 75 k-points, 600-point k-mesh for the density of states): 75 s on 16 vCPUs (AMD EPYC).", "Our DFT code, r²SCAN+rVV10+SOC single point with band energies (7 atoms, 75 k-points, bands at 12 k-points): 18 s on 16 vCPUs (Intel Xeon).", "Together these used 53 vCPU-minutes."]}}